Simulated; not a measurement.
{"formula": "KTaO3", "space_group": "Pm-3m", "property": "sound speeds, the Debye temperature, and rough estimates of the thermal conductivity", "method": {"name": "Christoffel's equation for sound, starting from the crystal as relaxed in r²SCAN+D3", "program": "dft", "run_in": "r²SCAN+D3", "by_quantity": ["Debye temperature, longitudinal speed of sound, transverse speed of sound: r²SCAN+D3, from the elastic constants"], "in_general": "The elastic constants, from strained cells in the ground state's own method, give the speeds and the Debye temperature. Cahill's model gives the conductivity of a glass, and Slack's formula a rough one for the crystal, with no scattering calculated and the anharmonicity guessed from Poisson's ratio. In our test on 51 measured crystals, with r²SCAN's elastic constants, Slack's was typically off by a factor of 2.6, either way. The ground state's own program gives the stresses. Our own scripts fit the elastic constants to them, and apply the published formulas."}, "structure": {"cell": {"a": 3.981}, "sites": [["K", "1a", 0, 0, 0], ["Ta", "1b", 0.5, 0.5, 0.5], ["O", "3c", 0, 0.5, 0.5]], "relaxed_in": "r²SCAN+D3", "starting_structure": "a measured one from the Crystallography Open Database"}, "values": {"longitudinal_sound_speed_of_a_polycrystal_in_km/s": 7.49, "shear_sound_speed_of_a_polycrystal_in_km/s": 4.41, "Debye_mean_of_the_sound_speeds_in_km/s": 4.85, "highest_sound_speed_in_any_direction_in_km/s": 8.19, "lowest_sound_speed_in_any_direction_in_km/s": 3.92, "acoustic_impedance_of_a_polycrystal_in_MRayl": 52.9, "Debye_temperature_from_the_elastic_constants_in_K": 620, "least_lattice_thermal_conductivity_at_300_K_by_Cahill's_model_in_W/(m_K)": 1.31, "lattice_thermal_conductivity_at_300_K_by_Slack's_formula_in_W/(m_K)": 53.8}, "notes_on_the_results": {"notes": ["Sound, from the elastic constants by the DFT code's r²SCAN+D3: in a polycrystal 7.49 km/s lengthwise and 4.41 in shear, from a bulk modulus of 213 GPa, a shear modulus of 137 GPa and a density of 7.05 g/cm³. Its acoustic impedance is 52.9 MRayl.", "The three waves' speeds in km/s are 8.19, 3.92 and 3.92 along a. Over all directions they range from 3.92 to 8.19.", "Debye temperature: 620 K, from a mean speed of 4.85 km/s, which is over the single crystal's directions and weights the slowest waves most.", "Cahill's model gives 1.31 W/(m K) at 300 K for the conductivity that its lattice would have as a glass, which is roughly the least that it could have.", "Slack's formula gives 54 W/(m K) at 300 K, for 5 atoms in the primitive cell and a Grüneisen parameter of 1.43, which is only guessed from Poisson's ratio, 0.23. No scattering of phonons was calculated."]}, "run_times": {"this_calculation": ["r²SCAN+D3 relaxation in a fixed cell for the elastic constants, 2 runs (5 atoms, 250 k-points, 1 step): 3 to 13 s each on 4 vCPUs."]}}